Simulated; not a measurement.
{"formula": "TaPt8Ga2", "space_group": "C2/m", "property": "optical response and colour of a metal", "method": {"name": "r²SCAN", "program": "dft", "known_error": "In our tests on 21 metals, its reflectance near 633 nm missed the measured one by 4 percentage points in the median, but by 19 to 28 in copper, TiN and AuAl₂, and in an earlier test by 38 in VN."}, "notes": ["The spectrum is that of independent particles, without local fields or spin–orbit coupling. The free electrons' damping isn't calculated, but taken as 0.1 eV. The transitions between bands are smeared by 0.1 eV, and their lifetimes, which would smooth peaks and dips, are left out.", "A reflectance is a flat surface's at normal incidence, and the colour is that of its mirror reflection in daylight. They and ε are means over polarisations. The film is free-standing and has that mean ε, and the sunlight is AM1.5G. The sphere is far smaller than the wavelength, and a value for a range is a mean over photon energy.", "The lowest plasmon is taken as the first energy at which ε₁ rises through zero with an ε₂ under 2, or under 5 if that zero is sharp."], "structure": {"cell": {"a": 14.097, "b": 4.023, "c": 6.376, "beta": 111.24}, "sites": [["Ta", "2a", 0, 0, 0], ["Pt", "4i", 0.1082, 0, 0.457], ["Pt", "4i", 0.1787, 0, 0.9329], ["Pt", "4i", 0.3555, 0, 0.802], ["Pt", "4i", 0.4605, 0, 0.2715], ["Ga", "4i", 0.2881, 0, 0.3473]], "relaxed_in": "r²SCAN", "starting_structure": "a calculated one from the Alexandria database"}, "values": {"unscreened_plasma_energy_of_free_electrons_eV": 3.1, "least_unscreened_plasma_energy_over_polarisations_eV": 2.86, "polarisation_of_plasmon_and_onset": "in the direction in which the crystal conducts best", "lowest_plasmon_eV": null, "interband_onset_eV": null, "reflectance_percent": {"450 nm": 57, "550 nm": 55, "633 nm": 55, "650 nm": 55}, "permittivity_at_633_nm": {"ε1": 6.1, "ε2": 27}, "interband_ε2": {"0.5 eV": 82, "0.75 eV": 46, "1 eV": 35, "1.25 eV": 30, "1.5 eV": 29, "2 eV": 26, "3 eV": 20, "5 eV": 8.2}, "colour_CIELAB": {"L*": 79, "a*": 0, "b*": -1, "C*": 1}, "sunlight_absorbed_by_an_opaque_piece_percent": 42, "daylight_through_a_10_nm_film_percent": 16, "width_of_hyperbolic_range_eV": 0.0, "absorption_of_a_small_sphere_in_water_um2_per_um3": {"400 to 700 nm": 10, "700 to 1350 nm": 4.3}, "mean_interband_ε2_from_800_to_2500_nm": 41}, "ground_state": {"method": "r²SCAN", "program": "dft", "energy_above_hull_meV_per_atom": 75, "magnetic_order": "none"}, "notes_on_the_results": {"notes": ["The free electrons' plasma energy is 3.10 eV (3.3 at 8° from c, 3.2 along b and 2.9 nearly perpendicular to the bc plane). The plasmon is given for light polarised in the direction in which the crystal conducts best. That polarisation's ε₁ first rises through zero at 1.17 eV, but with an ε₂ of 29 that is too damped to count as a plasmon. That polarisation has no plasmon up to 24 eV.", "For light polarised in the direction in which the crystal conducts best, the ε₂ of the transitions between bands is already over 1 at 0.3 eV, the lowest energy that is looked at, so no onset is given.", "At 633 nm, depending on the polarisation, the reflectance runs from 53 to 57%, a contrast of 4 points.", "The absorption of a small sphere of it in water has no strong, clear peak between 0.5 and 5 eV, but rises to 64 μm² per μm³ by 5 eV. The sphere's plasmon needs ε₁ near −3.5 and a small ε₂.", "From 5.95 eV to 7.36 eV, ε₁ is negative for one polarisation and positive for another, and that is the widest of several such stretches. But to count as hyperbolic it has to be larger in size than ε₂ in both, and no such range is 0.05 eV wide. Within that stretch it comes nearest at 6.41 eV, where ε is −0.76 + 7.6i at 31° from c and 0.72 + 7.2i along b."]}, "run_times": {"this_property": ["r²SCAN single point with independent-particle optics (11 atoms, 384 k-points, 190 bands, k·p interpolation between the k-points): 2.2 min on 16 vCPUs (Intel Xeon)."]}}